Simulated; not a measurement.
{"material": "amorphous Si₅₁Ge₂₅Sr₂₄ oxide", "nominal_atomic_percent": {"Ge": 9.06, "O": 63.77, "Si": 18.48, "Sr": 8.7}, "how_its_cells_were_made": "The learned potential PET-MAD-S 1.6 cooled 6 melts of about 99 atoms (starting temperature 3700 to 4200 K) at 82 to 92 K/ps, with its pressure corrected to DFT's, to 45% of their starting temperature, and then to 300 K in a few ps. VASP, in r²SCAN+rVV10 without spin, then relaxed each glass's atoms and volume at 0 K. Springs kept the hot anions from pairing. So fast a quench leaves more disorder than a real glass has, and the composition may really crystallise or unmix.", "cell": "Number 5 of 6. One cell's values scatter about the glass's.", "atoms_in_the_cell": {"Ge": 9, "O": 62, "Si": 18, "Sr": 8}, "structure": {"method": "A learned potential's quench, last relaxed in r²SCAN+rVV10 by our DFT code.", "cubic_cell_side_angstrom": 11.288, "positions_angstrom": {"Ge": [[7.7, 3.51, 9.3], [9.58, 3.12, 5.25], [6.0, 5.26, 4.01], [0.01, 10.9, 7.45], [7.3, 10.86, 0.75], [9.42, 7.85, 10.05], [7.68, 5.44, 6.59], [8.97, 0.53, 9.45], [0.37, 3.53, 3.15]], "O": [[0.41, 1.77, 3.3], [3.15, 9.43, 9.9], [6.07, 5.42, 5.82], [8.04, 3.37, 11.13], [4.03, 11.07, 4.24], [3.05, 4.81, 10.24], [8.07, 2.32, 2.18], [6.08, 1.36, 3.85], [6.34, 9.53, 0.4], [9.48, 6.1, 10.34], [1.35, 9.81, 7.7], [2.93, 10.5, 0.92], [10.18, 4.17, 3.96], [10.24, 6.01, 7.74], [8.52, 1.85, 4.69], [3.65, 2.38, 3.9], [7.85, 8.11, 9.36], [8.03, 10.73, 2.39], [8.74, 4.05, 6.4], [4.57, 1.53, 6.18], [1.08, 7.38, 6.88], [2.42, 4.2, 7.79], [7.42, 9.03, 6.99], [10.26, 11.21, 3.53], [0.85, 1.12, 7.95], [1.56, 0.27, 4.96], [7.48, 10.77, 9.03], [5.92, 3.3, 9.37], [2.89, 3.91, 1.78], [3.41, 7.98, 7.81], [0.52, 5.07, 9.62], [10.0, 10.65, 8.57], [8.42, 9.43, 4.7], [6.64, 6.34, 2.85], [2.01, 9.67, 3.19], [1.76, 4.13, 4.08], [8.79, 0.07, 11.18], [10.63, 11.02, 5.88], [11.21, 3.81, 1.51], [5.87, 3.6, 1.38], [2.96, 7.82, 1.47], [10.5, 1.52, 10.04], [9.51, 8.63, 0.28], [8.28, 6.86, 5.72], [5.47, 9.37, 8.61], [1.37, 0.14, 10.4], [11.0, 2.16, 5.63], [10.87, 8.09, 9.07], [3.93, 0.68, 10.1], [0.67, 9.12, 1.07], [2.73, 9.19, 5.59], [9.9, 8.78, 2.78], [9.47, 3.85, 9.04], [4.28, 4.96, 3.88], [4.76, 7.22, 9.95], [6.44, 1.15, 0.51], [7.09, 3.87, 3.99], [10.86, 6.7, 1.55], [1.6, 2.71, 9.89], [7.29, 5.2, 8.27], [10.02, 8.46, 6.62], [8.01, 1.82, 8.7]], "Si": [[10.24, 5.21, 9.18], [7.1, 9.3, 8.55], [4.22, 8.48, 9.16], [7.35, 2.31, 3.67], [2.92, 10.86, 10.62], [3.24, 3.85, 3.31], [0.74, 1.38, 9.57], [9.11, 10.05, 3.38], [10.9, 7.48, 7.54], [11.24, 0.72, 4.64], [7.02, 2.64, 0.9], [2.21, 9.21, 1.64], [10.62, 8.26, 1.44], [2.59, 10.38, 4.49], [8.52, 8.45, 5.97], [1.91, 4.22, 9.29], [4.64, 1.26, 4.61], [2.16, 8.61, 6.98]], "Sr": [[4.72, 5.32, 8.4], [5.34, 7.53, 1.06], [4.08, 2.81, 11.29], [9.0, 5.15, 1.77], [1.67, 5.78, 0.77], [2.2, 2.53, 6.2], [10.42, 1.29, 1.24], [5.61, 0.98, 8.38]]}}, "density": {"method": "The volume that VASP's r²SCAN+rVV10 gave after the learned potential's quench.", "known_error": "It was 4% from the measured density (root mean square) in 45 oxide glasses and dense films.", "g_per_cm3": 3.29}, "thermal_conductivity": {"method": "Calculated by the harmonic theory of Allen and Feldman, in r²SCAN+rVV10 without spin, by our plane-wave PAW DFT code. That relaxed the cell's atoms again at its volume, to 0.003 eV/Å, and found its force constants by perturbation theory, at 500 eV and Γ. They were interpolated to 4×4×4 wavevectors, with the long-ranged forces of the Born charges. A mode's diffusivity sums its couplings to the others by the heat flux, and we gave that sum's delta function a Gaussian's standard deviation of 1.3 meV, which is four spacings of the lower half of the modes. The modes have Bose–Einstein statistics, and the structure is frozen at every temperature. Anharmonicity, the long free paths of sound waves, any electrons' heat and a film's interfaces are left out.", "known_error": "It usually reads low, and it failed its check on films. For about 55 bulk oxide glasses at room temperature, it gave a median 0.8 of the measured value, and 0.65 to 1.1 for eight in ten. About a quarter of those were measured as diffusivities, which we multiplied by our own heat capacities. For 19 oxide and nitride films the median was 0.8 too, but that range was 0.5 to 1.6, and it predicted the changes between one laboratory's films no better than assuming none. In–Zn and In–Ga–Zn oxides read 0.45 to 0.75, and no oxide of Hf or Zr could be checked. Other temperatures are nearly unchecked, and the cold values can be much lower still, as Si₃N₄'s was at 100 K.", "at_300_k_w_per_m_k": 0.613, "along_x_y_and_z_at_300_k_w_per_m_k": [0.642, 0.56, 0.637], "by_temperature_w_per_m_k": {"100 K": 0.349, "150 K": 0.456, "200 K": 0.526, "250 K": 0.576, "300 K": 0.613, "400 K": 0.664, "500 K": 0.695, "600 K": 0.716}}, "dielectric_response": {"method": "Perturbation theory in r²SCAN+rVV10 by our DFT code, on a shifted 2×2×2 mesh, with the ions' part from the harmonic modes at Γ. One soft mode can dominate that part in a cell.", "known_error": "These weren't themselves checked against measurements. In 356 oxide cells both constants were a median 2% above those of a method in VASP, whose static constant erred by about 25% against measured oxides. That one was 1.6 to 1.8 times too high for five of nine films with much La or Zr, and only 0.4 to 0.6 of the four highest measured constants, those of Nb₂O₅, SrTa₂O₆, LaLuO₃ and a bismuth borate.", "electronic_dielectric_constant": 2.54, "static_dielectric_constant": 6.53, "mean_born_charges_e": {"Ge": 3.23, "O": -1.71, "Si": 3.22, "Sr": 2.41}}, "run_times": ["r²SCAN+rVV10 relaxation, perturbation theory with a field and Allen–Feldman sums in our DFT code (97 atoms): 516 s on 16 vCPUs (AMD EPYC)."]}